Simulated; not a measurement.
{"film": "Mo5Si3", "face": "Mo₅Si₃(110)", "precursor": "MoH2Cp2", "co_reactants": ["SiH2Cl2"], "abbreviations": {"CpH": "cyclopentadiene, C5H6", "Cp": "cyclopentadienyl, C5H5"}, "about": "A calculated cycle of thermal atomic layer deposition (ALD), in growth on one face of the film itself, so it says nothing of nucleation on another material. Its values are calculated, and use a measurement only where they say so. The precursor and the process may never have been tried, and volatility wasn't calculated. * marks an adsorbed species, (g) a gas and (s) a solid. Formulas show which atoms are joined, and no multiple bonds.", "caveat": "In rev-vdW-DF2's tests of this slab with Cl, CO and an adatom, a finer k-mesh than the energies' moved an energy of adsorption by up to 0.01 eV (0.7%), a wider cell (where the site was the same) by 0.010 eV (0.5%), and more held layers by 0.11 eV (5.8%), where the percentages are of those energies' mean size.", "series": ["Thermal ALD on Mo₅Si₃(110) with SiH2Cl2, in which the metal's precursor changes", "Thermal ALD on Mo₅Si₃(110) from MoH2Cp2, in which the co-reactant changes", "Thermal ALD from MoH2Cp2 and SiH2Cl2, in which the film or its face changes"], "conditions": "MoH2Cp2 at 10 Pa for 2 s, then SiH2Cl2 at 100 Pa for 10 s, each followed by 5 s in vacuum.", "method": {"slab": "The slab was cut from the crystal at rev-vdW-DF2's lattice (a = 9.661, c = 4.905 Å), and is 6.8 Å thick, with its lowest 39% of atoms held and Si outermost. In rev-vdW-DF2 it had the lowest surface energy of 18 endings of 3 low-index faces that aren't polar, each in its smallest cell, at chemical potentials midway between those of the film's equilibria with its two neighbouring solids.", "dft": "Plane-wave PAW DFT in our DFT code. Each adsorbed fragment and each step was calculated alone on a slab about 11 to 14 Å wide. Learned potentials proposed poses and paths, and rev-vdW-DF2 gave the structures and the adsorbates' harmonic vibrations. r²SCAN+rVV10, optB88-vdW and RPBE are single points on those. optB88-vdW is close kin to rev-vdW-DF2, so their agreement shows little. RPBE has no dispersion, and can leave a molecule unbound on those structures, which acts as a false barrier to its landing, so its kinetics means little for bulky precursors.", "network": "The steps were listed by rule: the loss of each ligand, the scissions of small fragments, chosen transfers of H and of ligands, and the ways to volatile products. A step outside that list may be faster. A metal complex or silane that any of our cycles doses is taken only in the pose in which it lands, even where a step makes it on the face. Some have a form that is lower by 0.2 to about 2 eV, so such a step can be far too slow. A larger ligand breaks down only by the one or two routes that a rough search with the learned potential PET-MAD found easiest, and takes H in one order. That choice matters: for one Ru precursor, adding other cycles' carbon fragments cut the growth 7 to 600 times, and the precursor's own deposition thousands of times.", "rates": "Harmonic transition-state theory, on the adsorbates' own modes less a saddle's lowest, with those under 50 cm⁻¹ raised to that, and ideal gases with their full entropy. There's no tunnelling, and equivalent paths count once. Diffusion and a molecule's landing in its adsorbed state are assumed to have no barrier. An atom joins or leaves a solid, with no barrier, as a bare adatom. On a flat face a lone one usually lies well above the solid, so the last ligand may leave more easily at a real step or island. A metal atom can also do so with one of the face's O, as at a kink, and in a further run with one halogen. Either can give etching, which may or may not be real. Where DFT's layers of a compound film's own elements, or of Al or Zn, gather into islands, atoms also pass straight between those and the solids, which can speed etching as well as growth, though a step's values are a lone adatom's. Other atoms first have to leave theirs.", "simulation": "Our own mean-field rate equations, with 15 sites a nm² and nothing fitted to measurements, ran from the clean face for up to 100 cycles. Residues can go on building up for thousands, so even a growth that isn't marked as still changing may later fall, or stop. By-products never return, one with a metal, Si or B but no C or H leaves no faster than its vapour pressure in that functional allows (where it isn't also a reactant, and the calculated solids and 100 Pa of O2 can make it up; RPBE's is often many powers of ten above the others', and can give false etching), and the face keeps its structure. In a cycle, residues stay on top and block the face, and a solid that their chemical potentials favour is only noted. The precursor was also run by itself, on the steps that all its cycles on this face share, and once more with its metal's carbides, nitrides, oxides and phosphides free to grow and one atomic layer of the film within reach. Any carbon of its own can also become graphite, with no barrier, in a third such run, and in no other. In those three its own O, and its N except on a nitride, are crowded as its other fragments are. No other solid has a surface of its own, so the model can miss the growth of an oxide that ends a real window. The cycles ended sooner only where they repeated exactly, or were very slow to integrate. Any others are marked as still changing if their deposit varied by over 5% plus 0.005 atoms a nm² in the last 30, unless they swing. A swing's mean can depend on the time steps. The metal and each calculated compound of the film's two elements can grow, with no barrier to nucleation or to mixing, though a bare metal atom reaches a compound only through its pure solid, and one atomic layer of the earlier film can react in each cycle, or in the whole of a reactant's run by itself. Many windows rest on that depth. Si or B that nothing takes up stays adsorbed, so its dose limits itself by assumption. Bare foreign adatoms that are under 1e-20 a site name no solid, unless the face also holds islands of them, or bare carbon chains.", "crowding": "A fragment's binding weakens as in DFT's layers of it, or of one with the same two or more atoms other than H, and steeply beyond the densest, which a small cell can make too sharp for a large ligand. Any other, and NH3, is raised by the layer's spreading pressure times its van der Waals footprint, and if it's volatile by at most its binding. Any attraction in DFT's layers is left out, unless single atoms gather into islands. A gas with a calculated vapour pressure counts as volatile above 1e-4 Pa, a sharp switch that can itself start or stop the growth. Only this cycle's own layers lend their curves, so another cycle on this face may crowd the same fragment differently. A molecule that may lie on top of the layer takes almost no room, so one that evaporates slowly can pile up past a layer. A metal complex's saddle is raised as its reactants are, and any other by the mean of its two sides. There are no hydrogen bonds between unlike species, so NH3 and H2O are hindered too much. In 5678 of our rev-vdW-DF2 calculations of a fragment or a saddle in a layer of another, made after this rule was chosen, the mean rise was 0.52 eV, and 0.80 eV by this rule, whose mean error was 0.50 eV (77% of the rises' mean size). 40% of those layers were of O, CO, Cl or F, and 75% on pure metals. A full layer can jam, since a step's products need their whole size in it, which can give a false lack of growth. Growth can be very sensitive to those sizes: making one residue 7% smaller cut one cycle's a hundredfold, and giving fragments that differ only in H their own sizes, in place of one, moved some onsets by over 200 K, in several functionals alike. The model also assumes that H crowds only H, that bare metal atoms crowd only each other, that a co-reactant's own O, N, halogen, Si, B, Al or Zn species crowd only each other (but for O beside a halide or oxide precursor), and that all the rest crowd each other. In DFT's layers those groups do crowd each other. The assumption stands in for a real layer's defects and for reactions on top of it, so the groups' amounts can add up to more than a real face holds. One further run has a single group. Where a layer was calculated in two cells, and its lone fragment binds more strongly in the wider one than in the narrower, that gain is left out, as is any smaller repulsion."}, "checks_against_measurements": ["This model missed our pass mark against published processes (70% of each outcome right, and temperatures within 50 K, better than guessing their median and 75% in order). So did an earlier version, whose cases guided its changes. It ran at its own doses, on flat faces, and is fitted to no case, but wasn't built blind to any. Growth counted, self-limited or not, at any temperature that the paper tried, unless one foreign solid stayed favoured. The figures are rev-vdW-DF2's. Its new cases are too few for a pass. Of 6 processes that grew the metal, it grew it in 3, but all of those are just old cases with one more dose. In 6 that grew an oxide or a nitride, it grew no metal, but nothing else either. For 7 precursors, its temperatures of decomposition were a mean 219 K from the published ones (42% of the absolute temperature; +162 K with its sign), or 120 K (23%; +40 K) if their carbon can become graphite, against 85 K for guessing their median. Many of the published ones are only upper bounds, and one is disputed. On the old cases, which are no test of the changes, it grew the metal in 19 of the 24 that did (RPBE in 4, and rev-vdW-DF2 in 2 if every adsorbate crowds every other), and wrongly in 3 of the 11 that didn't. It was off by 78 K (16%; +58 K) in 18 lowest reported temperatures of growth, against 47 K for guessing, and by 267 K (50%; +255 K) in 8 of decomposition, or 126 K (24%; +37 K) with graphite, against 86 K. Temperatures outside 50 to 650 °C count as those ends, and without graphite 9 of the 15 precursors didn't decompose below 650 °C. Most of the processes that grew the metal burn the ligands of Ru, Rh or Ir, and none confirms the model's growth from a chloride, or of a silicide or an aluminide.", "The model also missed our pass mark on published processes for Co, Cu, Ni, Pt, W and four nitrides, with no silicide or aluminide among them. They were listed beforehand, but the model was then changed after runs on closely related cycles, and a few weren't calculated. In rev-vdW-DF2 it grew the metal in 13 of 15 that did (7 if every adsorbate crowds every other, and 4 in RPBE), though two of those were only a Cu precursor's own decomposition. The count stayed at 13 until more of nitrogen's steps were added, which made it 14, but that came after these results had been seen, so the gain is no test. It grew the metal in just 2 of 12 more that had been set aside as poorer tests. It grew a conducting nitride in 2 of 10 that did, and only from 450 °C. Of 28 that gave an oxide, another nitride or nothing, it wrongly grew the conductor in 11 (4 with that crowding), and nothing in 14. With O₂ or O₃ as the only co-reactant, all 12 processes of Co, Cu, Ni and W really gave oxides, but it gave the metal in 7. It was off by a mean 122 K (23% of the absolute temperature; +89 K with its sign) in 11 lowest reported temperatures of growth, most of all on the nitrides, against 79 K for guessing their median. In 11 temperatures of decomposition, many only bounds and none on Cu or Ni, it was off by 264 K (51%; +264 K), or 135 K (26%; +84 K) with graphite, against 66 K. Those figures count as 650 °C the 2 that didn't grow below that, and the 7 that didn't decompose (1 with graphite).", "Against the tabulated enthalpies of 26 whole reactions of 12 precursors (halides, carbonyls and RuO₄), for each molecule of precursor, the mean absolute error was 1.57 eV (47% of the mean size) in rev-vdW-DF2, 1.59 (47%) in r²SCAN+rVV10, 1.94 (57%) in optB88-vdW and 1.76 (52%) in RPBE. Every one was too far uphill in every method, so the methods' spread doesn't show this error. VASP repeated three of them in all but RPBE, and was a further 0.05 to 0.36 eV uphill (2% to 13% of the error). In rev-vdW-DF2, 93 differences between them of over 0.3 eV (5.1 on average) were 15% off, and 95% had the right sign. So rev-vdW-DF2 missed our pass mark (0.5 eV and 15%). For 3 that burn two precursors' ligands, the mean absolute error was 5.53 eV (8.9% of the mean size) in rev-vdW-DF2, 4.46 (7.1%) in r²SCAN+rVV10, 5.67 (9.1%) in optB88-vdW and 4.88 (7.8%) in RPBE. So rev-vdW-DF2 missed our pass mark (the same).", "Against 15 barriers of small molecules on Ru, Rh, Ir and NiAl, derived from measurements (three are those of functionals that match molecular beams, one of them RPBE), the mean absolute error was 0.41 eV (46% of the mean size) in rev-vdW-DF2, 0.50 (55%) in r²SCAN+rVV10, 0.35 (39%) in optB88-vdW and 0.16 (18%) in RPBE. On average rev-vdW-DF2 put the 7 from the gas 0.56 eV (77%) too low, the 5 splittings on the surface 0.29 eV (31%) too low and the 3 recombinations 0.28 eV (22%) too high. In rev-vdW-DF2, 29 differences between them of over 0.2 eV (0.87 on average) were 58% off, and 86% had the right sign. So rev-vdW-DF2 missed our pass mark (0.2 eV and 25%, with differences under 50% off and 85% right in sign). RPBE met it. Trends between faces are barely tested. No measured case had a halogen, a precursor or a large ligand, or was on Mo or a silicide.", "Against 9 binding energies of H, O and small molecules on Ru, Rh and Ir, derived from measurements, the mean absolute error was 0.33 eV (29% of the mean size) in rev-vdW-DF2, 0.49 (43%) in r²SCAN+rVV10, 0.33 (29%) in optB88-vdW and 0.29 (25%) in RPBE. In rev-vdW-DF2, all of them were too strong. RPBE's error is mostly that of NH₃ and two alkanes, which it binds too weakly or not at all. In rev-vdW-DF2, 7 differences between them of over 0.2 eV (0.61 on average) were 25% off, and 100% had the right sign. So rev-vdW-DF2 missed our pass mark (0.2 eV and 25%, with differences under 50% off and 85% right in sign). Trends between faces are barely tested. No measured case had a halogen, a precursor or a large ligand, or was on Mo or a compound."], "this_network": {"fragments": 82, "steps": {"with a saddle": 113, "with no saddle on their lowest proposed path": 1, "with an estimated top": 3, "dropped, since a fragment of theirs falls apart by itself": 1}, "layers": 14}, "how_steps_are_given": "Each functional's list is the reaction energy and the barrier (electronic, in eV), and log10 of the rate constant per second at 200, 300 and 400 °C. All are for the bare face, and count from reactants that lie apart, so crowding changes them. A rate is the constant times each reactant's coverage, and a landing's is for one site at its dose's pressure. The bonds and the prefactor are rev-vdW-DF2's, and the prefactor goes with the electronic barrier at 300 °C. The lists of fastest steps rank only scissions, chosen transfers and desorption, and not additions or most other reverse steps, which may be faster.", "cycle": {"simulation": "rev-vdW-DF2's at 400 °C", "outcome": "no growth of Mo5Si3, with solid SiC favoured", "route": "A closed route for one unit of film, which doesn't run at any useful rate. It's pieced together from the commonest steps in any of that simulation's cycles, with a preference for taking up a co-reactant and for ordinary by-products.", "net": {"reaction": "5 MoH2Cp2(g) + 9 SiH2Cl2(g) → Mo5Si3(s) + 10 CpH(g) + 6 SiHCl3(g) + 6 H2(g)", "electronic energy, and free energy at 200, 300 and 400 °C with each gas at 1 bar, in eV": {"rev-vdW-DF2": [-2.81, -8.02, -9.13, -10.22], "r²SCAN+rVV10": [-2.33, -7.54, -8.65, -9.74], "optB88-vdW": [-2.33, -7.54, -8.65, -9.74], "RPBE": [-3.7, -8.91, -10.02, -11.11]}, "agreement": "The functionals agree on the sign at 300 °C, where they differ by up to 1.37 eV, or 15% of its mean size.", "by_other_methods": {"about": "Enthalpy at 298 K, partly from measurement. The gases and the solid's free atoms are in each method, in Gaussians, with rev-vdW-DF2's vibrations. The atoms condense by their elements' measured enthalpies of sublimation (CRC Handbook, 2000), and a compound forms from its elements in rev-vdW-DF2. It has no spin–orbit coupling, whose lowering of a heavy atom would put deposition further downhill. No rate or simulation uses it. Against the tabulated enthalpies of 12 reductions of gaseous halides and oxides by H₂, the mean absolute error was 0.46 eV (20% of the mean size) in ωB97M-V, 0.55 (23%) in ωB97M(2) and 0.35 (15%) in CCSD(T). So ωB97M-V missed our pass mark (0.5 eV and 15%). On the 26 reactions by which the slabs' methods were checked, the mean absolute error was 0.72 eV (21% of the mean size) in ωB97M-V, 0.85 (25%) in ωB97M(2) and 0.32 (9.4%) in CCSD(T). On the 3 that burn ligands, the mean absolute error was 1.68 eV (2.7% of the mean size) in ωB97M-V, 1.68 (2.7%) in ωB97M(2) and 0.32 (2.1%) in CCSD(T) (on the 1 that gave a value). No scored case had Rh or Ir.", "enthalpy_at_25_°C_eV": {"CCSD(T)": -4.41, "ωB97M-V": -5.69, "ωB97M(2)": -2.47}}}, "doses": [{"dose": "MoH2Cp2", "sum": "5 MoH2Cp2(g) + 10 Mo(cyclo[CCHCHCHCH])* + 3 Si* → Mo5Si3(s) + 10 Mo(cyclo[CCHCHCHCH])(Cp)* + 5 H2(g)", "steps": [{"step": "MoH2Cp2(g) → MoH2Cp2*", "times": "5", "rev-vdW-DF2": [-1.57, 0.0, 3.7, 3.7, 3.7], "r²SCAN+rVV10": [-1.71, 0.0, 3.7, 3.7, 3.7], "optB88-vdW": [-1.64, 0.0, 3.7, 3.7, 3.7], "RPBE": [0.1, 0.1, -2.8, -2.5, -2.2]}, {"step": "MoH2Cp2* → MoHCp2* + H*", "times": "5", "rev-vdW-DF2": [-0.84, 0.23, 11.7, 12.1, 12.4], "r²SCAN+rVV10": [-0.91, 0.25, 11.6, 12.0, 12.3], "optB88-vdW": [-0.7, 0.22, 11.9, 12.2, 12.5], "RPBE": [-0.79, 0.0, 13.0, 13.1, 13.1], "bonds_at_the_saddle": "Mo–H 2.42 Å", "log10_prefactor": 14.2}, {"step": "MoHCp2* → MoCp2* + H*", "times": "5", "rev-vdW-DF2": [-0.55, 0.6, 7.6, 8.6, 9.3], "r²SCAN+rVV10": [-0.57, 0.65, 7.0, 8.1, 8.9], "optB88-vdW": [-0.58, 0.6, 7.6, 8.6, 9.3], "RPBE": [-0.53, 0.62, 7.4, 8.4, 9.1], "bonds_at_the_saddle": "Mo–H 2.32 Å", "log10_prefactor": 13.8}, {"step": "MoCp2* → Mo(cyclo[CCHCHCHCH])(Cp)* + H*", "times": "5", "rev-vdW-DF2": [-0.77, 0.3, 10.9, 11.3, 11.6], "r²SCAN+rVV10": [-0.81, 0.35, 10.3, 10.9, 11.2], "optB88-vdW": [-0.79, 0.29, 10.9, 11.4, 11.7], "RPBE": [-0.78, 0.29, 10.9, 11.3, 11.6], "bonds_at_the_saddle": "C–H 1.65 Å", "log10_prefactor": 13.9}, {"step": "Mo(cyclo[CCHCHCHCH])* + H* → Mo(Cp)*", "times": "5", "rev-vdW-DF2": [-0.58, 0.87, 3.8, 5.4, 6.6], "r²SCAN+rVV10": [-0.58, 0.96, 2.8, 4.6, 5.9], "optB88-vdW": [-0.66, 0.9, 3.4, 5.1, 6.3], "RPBE": [-0.93, 0.75, 5.1, 6.5, 7.4], "bonds_at_the_saddle": "C–H 1.54 Å", "log10_prefactor": 13.0}, {"step": "Mo(cyclo[CCHCHCHCH])* → Mo* + cyclo[CCHCHCHCH]*", "times": "5", "note": "Its top is the highest of several saddles.", "rev-vdW-DF2": [1.7, 2.64, -15.1, -10.2, -6.8], "r²SCAN+rVV10": [1.7, 2.92, -18.1, -12.7, -8.9], "optB88-vdW": [1.6, 2.5, -13.6, -9.0, -5.7], "RPBE": [1.47, 2.74, -16.2, -11.1, -7.6], "bonds_at_the_saddle": "Mo–C 4.39 Å", "log10_prefactor": 13.0}, {"step": "Mo(Cp)* + cyclo[CCHCHCHCH]* → Mo(cyclo[CCHCHCHCH])(Cp)*", "times": "5", "rev-vdW-DF2": [0.04, 0.91, 3.3, 4.9, 6.1], "r²SCAN+rVV10": [0.15, 1.13, 0.9, 3.0, 4.4], "optB88-vdW": [0.01, 0.89, 3.4, 5.1, 6.2], "RPBE": [0.11, 1.22, 0.0, 2.2, 3.8], "bonds_at_the_saddle": "Mo–C 3.04 Å", "log10_prefactor": 12.9}, {"step": "2 H* → H2*", "times": "5", "note": "Its top is the highest of several saddles.", "rev-vdW-DF2": [1.01, 1.18, 2.1, 4.3, 6.0], "r²SCAN+rVV10": [1.17, 1.29, 0.9, 3.4, 5.2], "optB88-vdW": [0.96, 1.14, 2.5, 4.7, 6.3], "RPBE": [0.86, 1.11, 2.8, 5.0, 6.5], "bonds_at_the_saddle": "H–H 0.76 Å", "log10_prefactor": 14.8}, {"step": "H2* → H2(g)", "times": "5", "rev-vdW-DF2": [0.06, 0.06, 11.4, 11.4, 11.3], "r²SCAN+rVV10": [0.05, 0.05, 11.5, 11.4, 11.4], "optB88-vdW": [0.07, 0.07, 11.3, 11.2, 11.2], "RPBE": [-0.01, 0.0, 12.2, 12.0, 11.8], "log10_prefactor": 11.9}, {"step": "Mo* → Mo(s)", "times": "5", "reaction_energy_eV": {"rev-vdW-DF2": -1.62, "r²SCAN+rVV10": -1.6, "optB88-vdW": -1.6, "RPBE": -1.41}}, {"step": "3 Mo(s) + Si* → Mo3Si(s)", "times": "5/3", "reaction_energy_eV": {"rev-vdW-DF2": -1.43, "r²SCAN+rVV10": -1.61, "optB88-vdW": -1.33, "RPBE": -1.43}}, {"step": "5/4 Mo3Si(s) + Si* → 3/4 Mo5Si3(s)", "times": "4/3", "reaction_energy_eV": {"rev-vdW-DF2": -0.93, "r²SCAN+rVV10": -1.01, "optB88-vdW": -0.9, "RPBE": -0.94}}]}, {"dose": "SiH2Cl2", "sum": "10 Mo(cyclo[CCHCHCHCH])(Cp)* + 9 SiH2Cl2(g) → 10 Mo(cyclo[CCHCHCHCH])* + 10 CpH(g) + 6 SiHCl3(g) + H2(g) + 3 Si*", "steps": [{"step": "Mo(cyclo[CCHCHCHCH])(Cp)* → Mo(Cp)* + cyclo[CCHCHCHCH]*", "times": "10", "rev-vdW-DF2": [-0.04, 0.86, 4.1, 5.7, 6.8], "r²SCAN+rVV10": [-0.15, 0.98, 2.9, 4.7, 5.9], "optB88-vdW": [-0.01, 0.88, 4.0, 5.6, 6.7], "RPBE": [-0.11, 1.11, 1.6, 3.6, 5.0], "bonds_at_the_saddle": "Mo–C 3.04 Å", "log10_prefactor": 13.3}, {"step": "Mo(Cp)* → Mo(cyclo[CCHCHCHCH])* + H*", "times": "10", "rev-vdW-DF2": [0.58, 1.45, -1.6, 0.8, 2.5], "r²SCAN+rVV10": [0.58, 1.54, -2.6, 0.0, 1.8], "optB88-vdW": [0.66, 1.56, -2.8, -0.2, 1.7], "RPBE": [0.93, 1.68, -4.1, -1.2, 0.8], "bonds_at_the_saddle": "C–H 1.54 Å", "log10_prefactor": 13.5}, {"step": "SiH2Cl2(g) → SiH2Cl2*", "times": "9", "rev-vdW-DF2": [-1.37, 0.0, 4.9, 4.9, 4.8], "r²SCAN+rVV10": [-1.5, 0.0, 4.9, 4.9, 4.8], "optB88-vdW": [-1.27, 0.0, 4.9, 4.9, 4.8], "RPBE": [-0.47, 0.0, 4.9, 4.9, 4.7]}, {"step": "SiH2Cl2* → SiHCl2* + H*", "times": "9", "rev-vdW-DF2": [-0.76, 0.0, 12.4, 12.4, 12.4], "r²SCAN+rVV10": [-0.76, 0.01, 12.4, 12.4, 12.4], "optB88-vdW": [-0.81, 0.0, 12.4, 12.4, 12.4], "RPBE": [-0.77, 0.0, 12.5, 12.4, 12.4], "bonds_at_the_saddle": "Si–H 1.81 Å", "log10_prefactor": 12.4}, {"step": "SiHCl2* → SiHCl* + Cl*", "times": "3", "rev-vdW-DF2": [-0.21, 0.85, 3.8, 5.4, 6.5], "r²SCAN+rVV10": [-0.18, 0.96, 2.7, 4.4, 5.7], "optB88-vdW": [-0.24, 0.84, 3.9, 5.5, 6.6], "RPBE": [-0.08, 0.82, 4.1, 5.6, 6.7], "bonds_at_the_saddle": "Si–Cl 2.31 Å", "log10_prefactor": 12.9}, {"step": "SiHCl2* → SiCl2* + H*", "times": "6", "rev-vdW-DF2": [-0.11, 0.73, 5.9, 7.2, 8.2], "r²SCAN+rVV10": [-0.1, 0.77, 5.5, 6.9, 7.8], "optB88-vdW": [-0.11, 0.72, 6.0, 7.3, 8.2], "RPBE": [-0.09, 0.75, 5.7, 7.0, 8.0], "bonds_at_the_saddle": "Si–H 2.79 Å", "log10_prefactor": 13.7}, {"step": "SiHCl* → SiH* + Cl*", "times": "3", "rev-vdW-DF2": [-0.37, 0.78, 4.4, 5.8, 6.8], "r²SCAN+rVV10": [-0.42, 0.87, 3.4, 5.0, 6.1], "optB88-vdW": [-0.33, 0.82, 4.0, 5.5, 6.5], "RPBE": [-0.18, 0.97, 2.4, 4.2, 5.4], "bonds_at_the_saddle": "Si–Cl 2.83 Å", "log10_prefactor": 12.7}, {"step": "SiCl2* + Cl* → SiCl3*", "times": "6", "rev-vdW-DF2": [0.82, 1.13, 0.7, 2.8, 4.2], "r²SCAN+rVV10": [0.86, 1.19, 0.0, 2.3, 3.8], "optB88-vdW": [0.83, 1.15, 0.5, 2.6, 4.1], "RPBE": [0.8, 0.99, 2.1, 4.0, 5.2], "bonds_at_the_saddle": "Si–Cl 2.43 Å", "log10_prefactor": 12.7}, {"step": "SiH* → Si* + H*", "times": "3", "rev-vdW-DF2": [0.0, 0.35, 9.8, 10.4, 10.8], "r²SCAN+rVV10": [0.0, 0.4, 9.2, 9.9, 10.4], "optB88-vdW": [0.08, 0.36, 9.7, 10.3, 10.7], "RPBE": [-0.04, 0.26, 10.7, 11.2, 11.5], "bonds_at_the_saddle": "Si–H 2.01 Å", "log10_prefactor": 13.5}, {"step": "cyclo[CCHCHCHCH]* + H* → (Cp)*", "times": "10", "rev-vdW-DF2": [0.32, 1.02, 2.4, 4.2, 5.6], "r²SCAN+rVV10": [0.43, 1.2, 0.5, 2.7, 4.2], "optB88-vdW": [0.31, 1.09, 1.7, 3.7, 5.1], "RPBE": [0.31, 1.26, -0.1, 2.1, 3.8], "bonds_at_the_saddle": "C–H 1.70 Å", "log10_prefactor": 13.3}, {"step": "(Cp)* + H* → CpH*", "times": "10", "rev-vdW-DF2": [-0.34, 0.63, 6.4, 7.6, 8.4], "r²SCAN+rVV10": [-0.39, 0.64, 6.2, 7.5, 8.3], "optB88-vdW": [-0.31, 0.66, 6.1, 7.3, 8.2], "RPBE": [-0.29, 0.59, 6.9, 8.0, 8.7], "bonds_at_the_saddle": "C–H 1.57 Å", "log10_prefactor": 13.1}, {"step": "CpH* → CpH(g)", "times": "10", "rev-vdW-DF2": [1.69, 1.69, 1.2, 4.2, 6.3], "r²SCAN+rVV10": [1.85, 1.85, -0.6, 2.7, 5.0], "optB88-vdW": [1.62, 1.62, 1.9, 4.8, 6.8], "RPBE": [0.48, 0.48, 13.0, 13.1, 13.1], "log10_prefactor": 19.0}, {"step": "SiCl3* + H* → SiHCl3*", "times": "6", "rev-vdW-DF2": [1.29, 1.37, -1.4, 1.2, 3.0], "r²SCAN+rVV10": [1.29, 1.35, -1.2, 1.4, 3.1], "optB88-vdW": [1.19, 1.3, -0.7, 1.8, 3.5], "RPBE": [0.89, 1.11, 1.4, 3.5, 4.9], "bonds_at_the_saddle": "Si–H 1.55 Å", "log10_prefactor": 13.2}, {"step": "SiHCl3* → SiHCl3(g)", "times": "6", "rev-vdW-DF2": [0.38, 0.38, 12.2, 12.8, 13.1], "r²SCAN+rVV10": [0.41, 0.41, 12.0, 12.6, 12.9], "optB88-vdW": [0.47, 0.47, 11.3, 12.0, 12.5], "RPBE": [-0.36, 0.0, 13.0, 13.1, 13.1], "log10_prefactor": 16.1}, {"step": "2 H* → H2*", "values": "as above"}, {"step": "H2* → H2(g)", "values": "as above"}]}]}, "competing_reactions": {"fastest_steps_of_each_reactant_and_ligand": {"MoH2Cp2*": [{"step": "MoH2Cp2* → MoHCp2* + H*", "values": "as above"}, {"step": "MoH2Cp2* → MoH2(Cp)* + (Cp)*", "note": "Its top is the highest of several saddles.", "rev-vdW-DF2": [-1.49, 0.31, 10.8, 11.2, 11.6], "r²SCAN+rVV10": [-1.53, 0.36, 10.2, 10.8, 11.2], "optB88-vdW": [-1.34, 0.3, 10.9, 11.3, 11.6], "RPBE": [-1.46, 0.28, 11.1, 11.5, 11.8], "bonds_at_the_saddle": "Mo–C 2.66 Å", "log10_prefactor": 14.0}, {"step": "MoH2Cp2* → MoH2(cyclo[CCHCHCHCH])(Cp)* + H*", "rev-vdW-DF2": [-0.93, 0.76, 5.7, 6.9, 7.7], "r²SCAN+rVV10": [-0.9, 0.82, 5.1, 6.4, 7.3], "optB88-vdW": [-0.79, 0.89, 4.3, 5.8, 6.8], "RPBE": [-0.53, 0.91, 4.1, 5.6, 6.6], "bonds_at_the_saddle": "C–H 1.30 Å", "log10_prefactor": 13.6}, {"step": "MoH2Cp2* → MoH2Cp2(g)", "rev-vdW-DF2": [1.57, 1.57, 1.7, 4.5, 6.4], "r²SCAN+rVV10": [1.71, 1.71, 0.3, 3.3, 5.4], "optB88-vdW": [1.64, 1.64, 0.9, 3.9, 5.9], "RPBE": [-0.1, 0.0, 13.0, 13.1, 13.1], "log10_prefactor": 18.3}], "SiH2Cl2*": [{"step": "SiH2Cl2* → SiHCl2* + H*", "values": "as above"}, {"step": "SiH2Cl2* → SiH2Cl2(g)", "rev-vdW-DF2": [1.37, 1.37, 2.3, 4.8, 6.5], "r²SCAN+rVV10": [1.5, 1.5, 1.0, 3.7, 5.6], "optB88-vdW": [1.27, 1.27, 3.4, 5.7, 7.2], "RPBE": [0.47, 0.47, 12.0, 12.8, 13.1], "log10_prefactor": 16.9}, {"step": "SiH2Cl2* → SiH2Cl* + Cl*", "rev-vdW-DF2": [-0.91, 1.06, 1.5, 3.4, 4.8], "r²SCAN+rVV10": [-0.88, 1.18, 0.2, 2.4, 3.9], "optB88-vdW": [-0.99, 1.09, 1.1, 3.1, 4.6], "RPBE": [-0.8, 1.19, 0.1, 2.3, 3.8], "bonds_at_the_saddle": "Cl–Si 2.88 Å", "log10_prefactor": 12.8}], "(Cp)*": [{"step": "(Cp)* → cyclo[CCHCHCHCH]* + H*", "rev-vdW-DF2": [-0.32, 0.71, 7.0, 8.1, 8.9], "r²SCAN+rVV10": [-0.43, 0.77, 6.3, 7.5, 8.4], "optB88-vdW": [-0.31, 0.78, 6.2, 7.4, 8.3], "RPBE": [-0.31, 0.96, 4.3, 5.9, 7.0], "bonds_at_the_saddle": "C–H 1.70 Å", "log10_prefactor": 14.3}, {"step": "(Cp)* → CHCHCHCHCH*", "rev-vdW-DF2": [-0.35, 0.64, 6.7, 7.8, 8.6], "r²SCAN+rVV10": [-0.34, 0.67, 6.4, 7.5, 8.4], "optB88-vdW": [-0.31, 0.67, 6.4, 7.5, 8.4], "RPBE": [0.0, 0.82, 4.8, 6.2, 7.3], "bonds_at_the_saddle": "C–C 2.09 Å", "log10_prefactor": 13.4}]}, "the_precursor_alone": {"about": "One dose and purge of the precursor on the clean face at 400 °C, in rev-vdW-DF2's simulation.", "gases_given_off_less_taken_up_per_nm2": {"H2(g)": 5.2, "MoH2Cp2(g)": -1.8, "CpH(g)": 0.014, "C2H2(g)": 0.0096}, "left_on_each_nm2": {"CCHCHCC*": 1.8, "Mo(cyclo[CCHCHCHCH])*": 1.3, "Mo(Cp)*": 0.58}, "one_of_its_routes": "MoH2Cp2(g) → Mo(Cp)* + CCHCHCC* + 5/2 H2(g)", "steps": [{"step": "MoH2Cp2(g) → MoH2Cp2*", "values": "as above"}, {"step": "MoH2Cp2* → MoHCp2* + H*", "values": "as above"}, {"step": "MoHCp2* → MoH(Cp)* + (Cp)*", "rev-vdW-DF2": [-0.97, 0.49, 7.7, 8.6, 9.3], "r²SCAN+rVV10": [-0.98, 0.54, 7.1, 8.2, 8.9], "optB88-vdW": [-0.98, 0.44, 8.2, 9.0, 9.6], "RPBE": [-1.0, 0.55, 7.0, 8.1, 8.8], "bonds_at_the_saddle": "Mo–C 2.89 Å", "log10_prefactor": 12.9}, {"step": "MoH(Cp)* → Mo(Cp)* + H*", "rev-vdW-DF2": [-0.08, 0.07, 12.6, 12.7, 12.8], "r²SCAN+rVV10": [-0.11, 0.06, 12.7, 12.8, 12.8], "optB88-vdW": [-0.09, 0.08, 12.5, 12.7, 12.7], "RPBE": [-0.11, 0.08, 12.5, 12.7, 12.7], "bonds_at_the_saddle": "Mo–H 2.15 Å", "log10_prefactor": 13.4}, {"step": "(Cp)* → cyclo[CCHCHCHCH]* + H*", "values": "as above"}, {"step": "cyclo[CCHCHCHCH]* → CHCHCHCHC*", "rev-vdW-DF2": [0.01, 1.0, 2.8, 4.5, 5.8], "r²SCAN+rVV10": [0.04, 1.14, 1.3, 3.3, 4.7], "optB88-vdW": [0.02, 1.06, 2.1, 4.0, 5.3], "RPBE": [0.14, 1.17, 1.0, 3.0, 4.5], "bonds_at_the_saddle": "C–C 1.85 Å", "log10_prefactor": 13.3}, {"step": "CHCHCHCHC* → CCHCHCHC* + H*", "rev-vdW-DF2": [-0.33, 0.7, 7.5, 8.7, 9.5], "r²SCAN+rVV10": [-0.46, 0.73, 7.2, 8.4, 9.3], "optB88-vdW": [-0.25, 0.69, 7.6, 8.7, 9.5], "RPBE": [-0.17, 0.51, 9.5, 10.3, 10.9], "bonds_at_the_saddle": "C–H 1.66 Å", "log10_prefactor": 14.8}, {"step": "CCHCHCHC* → CCHCHCC* + H*", "rev-vdW-DF2": [0.53, 1.5, -0.5, 2.1, 3.9], "r²SCAN+rVV10": [0.65, 1.65, -2.1, 0.8, 2.8], "optB88-vdW": [0.47, 1.49, -0.4, 2.2, 4.0], "RPBE": [0.55, 1.44, 0.1, 2.6, 4.3], "bonds_at_the_saddle": "C–H 1.83 Å", "log10_prefactor": 15.2}, {"step": "2 H* → H2*", "times": "5/2", "values": "as above"}, {"step": "H2* → H2(g)", "times": "5/2", "values": "as above"}]}, "by_thermodynamics": {"about": "Each reactant's most favourable overall reaction by itself or with the film, whatever its rate, among the calculated solids and this network's gases, by rev-vdW-DF2's free energy at 300 °C.", "MoH2Cp2": {"reaction": "18/7 Mo5Si3(s) + MoH2Cp2(g) → 27/7 MoSi2(s) + 10 MoC(s) + 6 H2(g)", "electronic energy, and free energy at 200, 300 and 400 °C with each gas at 1 bar, in eV": {"rev-vdW-DF2": [-3.49, -6.98, -7.43, -7.9], "r²SCAN+rVV10": [-2.57, -6.07, -6.51, -6.99], "optB88-vdW": [-3.09, -6.59, -7.04, -7.51], "RPBE": [0.17, -3.33, -3.78, -4.25]}, "agreement": "The functionals agree on the sign at 300 °C, where they differ by up to 3.65 eV, or 59% of its mean size."}, "SiH2Cl2": {"reaction": "1/14 Mo5Si3(s) + SiH2Cl2(g) → 5/14 MoSi2(s) + 1/2 SiCl4(g) + H2(g)", "electronic energy, and free energy at 200, 300 and 400 °C with each gas at 1 bar, in eV": {"rev-vdW-DF2": [-0.37, -0.54, -0.57, -0.6], "r²SCAN+rVV10": [-0.38, -0.55, -0.58, -0.61], "optB88-vdW": [-0.26, -0.43, -0.46, -0.49], "RPBE": [-0.23, -0.4, -0.43, -0.46]}, "agreement": "The functionals agree on the sign at 300 °C, where they differ by up to 0.15 eV, or 29% of its mean size."}}, "decomposition_in_the_gas": {"method": "Single points in Gaussian bases in our DFT code, on PBE0-D3(BJ) structures, for the single steps that a search with the learned potential OrbMol-v2 found likeliest. Saddles have transition-state theory's rates, and bonds that break without one a ceiling, from rejoining at every collision. The rates are for 10 Pa of the vapour in 100 Pa of N2, and are forward ones alone, so less is lost where the products rejoin. Surfaces, chains and routes of several steps aren't counted, and can be far faster. Against 5 measured rates of silanes' and aluminium alkyls' eliminations at high pressure, the rates were off by a mean factor of 18.1 in ωB97M-V, 19.8 in PBE0-D3(BJ) and 86.0 in r²SCAN-D4. As free-energy barriers, in ωB97M-V, 8 differences between them of over 0.2 eV (0.68 on average) were 29% off, and 100% had the right sign. So ωB97M-V missed our pass mark (tenfold, with differences under 50% off and 85% right in sign). No transition metal's rate was checked, nor the slowing at low pressure. These rates aren't in the simulation.", "MoH2Cp2": {"fastest_at_400_°C": "MoH2Cp2 → MoCp2 + H2", "doubts": ["Some of these results are doubtful; see the notes after them."], "log10 of a ceiling on the calculated channels' forward rate per second at 200, 300 and 400 °C": {"ωB97M-V": [-1.3, 1.6, 3.7], "PBE0-D3(BJ)": [-1.9, 1.2, 3.3], "r²SCAN-D4": [-2.4, 0.8, 3.0], "ωB97M(2)": [-4.0, -0.6, 1.8]}, "notes_on_the_results": {"doubts": ["The fastest channel, MoH2Cp2 → MoCp2 + H2, needs a change of spin, so its real rate may be lower by many powers of ten.", "CCSD(T)'s barrier of MoH2Cp2 → MoCp2 + H2 isn't given, as its restricted orbitals can't hold opposed spins."]}}, "SiH2Cl2": {"fastest_at_400_°C": "SiH2Cl2 → SiHCl + HCl", "log10 of the calculated channels' forward rate per second at 200, 300 and 400 °C": {"ωB97M-V": [-18.9, -13.3, -9.4], "PBE0-D3(BJ)": [-17.4, -12.1, -8.4], "r²SCAN-D4": [-18.2, -12.7, -8.9], "ωB97M(2)": [-19.7, -14.0, -10.0], "CCSD(T)": [-19.3, -13.6, -9.7]}}}}, "simulated_growth": {"about": "Simulated every 25 °C. Growth is the metal's atoms a nm² in the last cycle, and counts from 0.15. It's unlimited, as in chemical vapour deposition, if it's over 30 or if a dose of the precursor by itself still deposits over a quarter as much after 200 to 1,900 s of it, on the shared steps, which lack any traps or routes that this cycle's add. That deposit may then still be changing, by tenfold or more. What one reactant deposits otherwise is named at about that share, and etching is a net loss of the metal. Such rates assume an endless supply of gas. Self-limited growth needn't be saturated, since the cycle may clear the residues that stop a reactant by itself. A window is where growth is self-limited, the metal's share of the deposit is within 9 at.% of the film's, the precursor doesn't go on depositing with its residues, and no foreign solid is named. One is named only if it's favoured at the end of every dose (in unlimited growth, of the precursor's), among the elements and the incomplete set of compounds, nearly all binary, that were calculated. The face also has to hold over one atom a nm² of each of its foreign elements, even if only in whole ligands, so a solid may be favoured within a window too. Of several, the one that gains most for each of its atoms is named, though another may be more stable. Where the cycles swing, and no solid passes that test in all of them, one that passes it in over half of them is named. All four functionals put every checked deposition from a halide, a carbonyl or RuO4 too far uphill, by about half of its enthalpy's mean size, so a lack of growth, or etching, may be false even where they agree.", "doubt": "The precursor's carbon has no sink in the model's main runs, so any that stays shuts the face, and limits the growth by assumption. A lack of deposition by the precursor alone, or a window's upper end, is therefore no sign that it's stable. In the other limit, if its carbon can also become graphite with no barrier, which may be too easy, the precursor alone first goes on depositing at 625 °C in rev-vdW-DF2. Only bare C atoms and chains become graphite, so any other fragments can jam the face, and delay that by over 100 K. ", "rev-vdW-DF2": {"outcomes": {"50 to 100 °C": "no growth of Mo5Si3", "125 to 150 °C": "no growth of Mo5Si3, with solid C favoured", "175 to 575 °C": "no growth of Mo5Si3, with solid SiC favoured", "600 to 625 °C": "no growth of Mo5Si3, with solid C favoured", "650 °C": "no growth of Mo5Si3, with solid SiC favoured"}, "°C": [100, 150, 200, 250, 300, 350, 400], "Mo in a cycle": [0, 0, 0, 0, 0, 0, 0], "Si in a cycle": [0, 0.026, 0, 0, 0, 0, 0], "Mo from the precursor alone, with no sink for its carbon": [0, 0, 0, 0, 0, 0, 0], "Mo from the precursor alone, if its residues can form solids, and its carbon graphite, with no barrier": [0, 0, 0, 0, 0, 0, 0], "still_changing_in_the_last_cycle": "550 to 600 °C", "where_the_layer_swings_from_cycle_to_cycle_so_that_the_last_ones'_mean_is_given": "650 °C", "C left in broken ligands by its first dose": [7.5, 8.4, 8.8, 9.3, 10, 12, 15], "at_400_°C_where_the_cycles_give_no_growth": {"left_on_each_nm2": {"Si*": 10, "Mo(cyclo[CCHCHCHCH])*": 2.0, "Mo(Cp)*": 1.6, "CCHCHCC*": 0.26}, "most_limiting_step": "Mo(cyclo[CCHCHCHCH])* → Mo* + cyclo[CCHCHCHCH]*, in the dose and purge of MoH2Cp2. Its barrier on the bare face is 2.64 eV. Made ten times faster both ways, it raises the growth a few cycles later from 4.3e-06 to 4.3e-05, the most of 57 tried that pile up no residue. Over the last 20 of 200 more cycles the mean growth is 4.8e-05 with that haste, and 4.9e-06 without. It makes a bare adatom, which real growth may not need."}}, "r²SCAN+rVV10": {"outcomes": {"50 to 125 °C": "no growth of Mo5Si3", "150 to 175 °C": "no growth of Mo5Si3, with solid C favoured", "200 to 650 °C": "no growth of Mo5Si3, with solid SiC favoured"}, "°C": [100, 150, 200, 250, 300, 350, 400], "Mo in a cycle": [0, 0, 0, 0, 0, 0, 0], "Si in a cycle": [0, 0, 0, 0, 0, 0, 0], "Mo from the precursor alone, with no sink for its carbon": [0, 0, 0, 0, 0, 0, 0], "Mo from the precursor alone, if its residues can form solids, and its carbon graphite, with no barrier": [0, 0, 0, 0, 0, 0, 0], "still_changing_in_the_last_cycle": "650 °C", "C left in broken ligands by its first dose": [6.4, 7.6, 8.1, 8.4, 9.1, 10, 12], "at_400_°C_where_the_cycles_give_no_growth": {"left_on_each_nm2": {"Si*": 12, "Mo(Cp)*": 1.2, "CCHCHCC*": 1.0, "Mo(cyclo[CCHCHCHCH])(Cp)*": 0.73}}}, "optB88-vdW": {"outcomes": {"50 to 75 °C": "no growth of Mo5Si3", "100 to 175 °C": "no growth of Mo5Si3, with solid C favoured", "200 to 550 °C": "no growth of Mo5Si3, with solid SiC favoured", "575 to 600 °C": "no growth of Mo5Si3, with solid C favoured", "625 to 650 °C": "self-limited growth, off the film's composition, with solid SiC favoured"}, "°C": [100, 150, 200, 250, 300, 350, 400], "Mo in a cycle": [0, 0, 0, 0, 0, 0, 0], "Si in a cycle": [0, 0.0053, 0, 0, 0, 0, 0], "Mo from the precursor alone, with no sink for its carbon": [0, 0, 0, 0, 0, 0, 0], "Mo from the precursor alone, if its residues can form solids, and its carbon graphite, with no barrier": [0, 0, 0, 0, 0, 0, 0], "still_changing_in_the_last_cycle": "525 to 550 °C", "where_the_layer_swings_from_cycle_to_cycle_so_that_the_last_ones'_mean_is_given": "625 to 650 °C", "C left in broken ligands by its first dose": [6.2, 7.6, 8.2, 8.7, 9.7, 10, 13], "at_400_°C_where_the_cycles_give_no_growth": {"left_on_each_nm2": {"Si*": 5.6, "Mo(Cp)*": 2.1, "Mo(cyclo[CCHCHCHCH])*": 1.1, "CCHCHCC*": 0.21}, "most_limiting_step": "The face is still slowly filling with C, of which the doses remove less than they bring."}}, "RPBE": {"outcomes": {"50 to 75 °C": "no growth of Mo5Si3", "100 to 650 °C": "no growth of Mo5Si3, with solid C favoured"}, "°C": [100, 150, 200, 250, 300, 350, 400], "Mo in a cycle": [0, 0, 0, 0, 0, 0, 0], "Si in a cycle": [0, 0, 0.0069, 0.041, 0, 0, 0], "Mo from the precursor alone, with no sink for its carbon": [0, 0, 0, 0, 0, 0, 0], "Mo from the precursor alone, if its residues can form solids, and its carbon graphite, with no barrier": [0, 0, 0, 0, 0, 0, 0], "still_changing_in_the_last_cycle": "275 and 600 °C", "C left in broken ligands by its first dose": [0.032, 0.061, 0.1, 0.17, 0.26, 0.36, 0.49], "at_400_°C_where_the_cycles_give_no_growth": {"left_on_each_nm2": {"Si*": 6.1, "Mo(Cp)*": 1.8, "CCC*": 1.2, "Mo(cyclo[CCHCHCHCH])*": 0.062}, "most_limiting_step": "The face is still slowly filling with C, of which the doses remove less than they bring."}}, "rev-vdW-DF2, if every adsorbate crowds every other": {"50 to 150 °C": "no growth of Mo5Si3", "175 to 350 °C": "no growth of Mo5Si3, with solid MoC favoured", "375 to 650 °C": "no growth of Mo5Si3, with solid C favoured"}, "rev-vdW-DF2, if a metal atom can join or leave the film with one halogen, as at a kink": {"50 to 100 °C": "no growth of Mo5Si3", "125 to 150 °C": "no growth of Mo5Si3, with solid C favoured", "175 to 575 °C": "no growth of Mo5Si3, with solid SiC favoured", "600 to 625 °C": "no growth of Mo5Si3, with solid C favoured", "650 °C": "no growth of Mo5Si3, with solid SiC favoured"}}, "one_simulated_cycle": {"about": "Cycle 100 of rev-vdW-DF2's simulation at 400 °C, on each nm². Only the largest amounts are given.", "doses": [{"dose": "MoH2Cp2", "gases_given_off_less_taken_up": {"H2(g)": 0.31, "SiCl2(g)": 0.007}, "left_after_its_purge": {"Si*": 10, "Mo(cyclo[CCHCHCHCH])*": 2.5, "Mo(Cp)*": 1.2, "CCHCHCC*": 0.32}, "change_in_solids": {}}, {"dose": "SiH2Cl2", "gases_given_off_less_taken_up": {"SiH2Cl2(g)": -410000, "SiCl2(g)": 410000, "H2(g)": 410000, "SiH3Cl(g)": 7.8, "SiHCl3(g)": 7.0, "HCl(g)": 0.78}, "left_after_its_purge": {"Si*": 10, "Mo(cyclo[CCHCHCHCH])*": 2.0, "Mo(Cp)*": 1.6, "CCHCHCC*": 0.26, "Mo(cyclo[CCHCHCHCH])(Cp)*": 0.072}, "change_in_solids": {}}]}, "simulated_window_up_to_400_°C": {"rev-vdW-DF2": "none", "r²SCAN+rVV10": "none", "optB88-vdW": "none", "RPBE": "none", "agreement": "No functional has one.", "rev-vdW-DF2, if every adsorbate crowds every other": "none", "rev-vdW-DF2, if a metal atom can join or leave the film with one halogen, as at a kink": "none"}}